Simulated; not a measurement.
{"formula": "CePdGeH", "space_group": "P4/nmm", "property": "Bader charges", "method": {"name": "r²SCAN, with Bader's analysis of the density", "program": "our DFT code", "known_error": "In our tests on over 100 crystals, our DFT code's and VASP's mean charges of an element differed by 0.01 e in the median, and by about 0.3 e at most, in perchlorates, where our DFT code's match a calculation with all the electrons."}, "notes": ["A Bader charge is not an oxidation state: in a salt it's usually smaller, and in an alloy it also counts how the atoms share the space.", "Our own script averages the atoms' charges, and gives any maximum of the density on a bond between two like atoms of a non-metal or metalloid to those atoms.", "Electrons between the atoms, as in an electride, count as an atom's unless the density has a maximum there.", "The remaining notes are on the crystal's structure and ground state.", "r²SCAN leaves the 4f electron of trivalent Ce at the Fermi level, which can make an insulator a metal. A partly filled 4f shell has several states in r²SCAN, and a calculation can end in one that is up to 0.1 eV per atom above the lowest.", "r²SCAN can give a metal moments that are too large, or that the real one lacks, and can choose the wrong order."], "caution": "The crystal's structure or ground state is in some doubt; see the notes after the results.", "values": {"mean_charges_e": {"Ce": 1.61, "Pd": -0.57, "Ge": -0.37, "H": -0.67}, "mean_basin_volumes_Å3": {"Ce": 20.2, "Pd": 18.6, "Ge": 19.9, "H": 8.1}}, "structure": {"origin_choice": 2, "cell": {"a": 4.204, "c": 7.569}, "sites": [["Ce", "2c", 0.25, 0.25, 0.3393], ["Pd", "2a", 0.75, 0.25, 0], ["Ge", "2c", 0.25, 0.25, 0.8123], ["H", "2b", 0.75, 0.25, 0.5]], "relaxed_in": "r²SCAN", "starting_structure": "a calculated one, made by putting other elements into a structure from the Materials Project or the Crystallography Open Database and relaxing it with the learned potential PET-OMat"}, "ground_state": {"method": "r²SCAN", "program": "our DFT code", "energy_above_hull_meV_per_atom": 8, "magnetic_order": "antiferromagnetic", "kind_of_order_is_decided_in_this_method": false}, "notes_on_the_results": {"notes": ["The remaining notes are on the crystal's structure and ground state.", "The magnetic order is undecided, since the lowest states are too close to rank with confidence.", "A distortion to a lower symmetry strains the crystal by up to 0.3%, which is averaged out in the structure that is given."]}, "run_times": {"this_property": ["Our DFT code, r²SCAN single point with Bader charges (16 atoms, 336 k-points, spin-polarised): 6.4 min on 16 vCPUs (Intel Xeon)."]}}